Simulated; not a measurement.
{"formula": "SrMo2O2(P2O7)2", "space_group": "P2_1/c", "property": "surface energy and band edges", "of": {"face": "(1 0 0)", "termination": "O, with half a plane of O at 0.78 Å, O at 1.24 Å, Mo at 1.48 Å and P at 1.76 Å beneath it as cut"}, "method": {"name": "r²SCAN+U (U = 2.7 eV on Mo) on a slab, with HSE06 for the band edges that are marked so", "program": "dft", "known_error": "Magnets with a gap are untested, and on ten faces of other crystals ionisation energies were on average 0.8 eV too low in r²SCAN and 0.4 eV off in HSE06, and up to 1.7 and 1.1 too low. No slab in those tests had a U."}, "notes": ["The slab was started in the crystal's magnetic order, and no other was tried at the face.", "The band edges are the crystal's own, and leave out the face's states in the gap.", "The moments are sizes, for each element's outermost atoms, however deep those lie. Each is within a sphere whose radius is about 0.4 of its atom's shortest bond, so a change in that bond at the face changes the value by that alone.", "The cut isn't flat, but goes round some atoms.", "The cut breaks 4.2 Mo–O (2.04 Å) and 4.2 Sr–O (2.59 Å) bonds per nm², for the two new faces together.", "The slab is bare and stoichiometric. A learned potential (PET-OMat) chose its cut and starting positions, from which r²SCAN+U relaxed it, with its middle held. A reconstruction may have been missed.", "The remaining notes are on the crystal's structure and ground state.", "The gap in r²SCAN+U may be too narrow, but a U on Mo or W can also open a gap in a crystal that is really a metal.", "r²SCAN+U can choose the wrong magnetic order, or give one to a crystal that really has none.", "A U can give moments to a compound with one d electron that really has none, as it does the metal SrVO₃, and VO₂, whose ions really pair."], "caution": "Some of these results are doubtful; see the notes after them.", "values": {"surface_energy_J_per_m2": 0.62, "ionisation_energy_eV": 8.56, "electron_affinity_eV": 5.86, "ionisation_energy_hse06_eV": 8.74, "electron_affinity_hse06_eV": 5.52, "gap_at_face_eV": 2.55, "filled_surface_states_above_valence_top_eV": 0.15, "tensile_surface_stress_averaged_over_directions_N_per_m": -0.7, "outer_atoms_move_out_from_slab_middle_A": {"O": -0.24}, "moment_within_spheres_of_topmost_atoms_μB": {"Mo": 0.42}, "their_moment_within_spheres_in_the_crystal_μB": {"Mo": 0.44}}, "structure": {"cell": {"a": 7.956, "b": 7.76, "c": 12.309, "beta": 129.27}, "sites": [["Sr", "2a", 0, 0, 0], ["Mo", "4e", 0.3909, 0.2187, 0.8373], ["P", "4e", 0.038, 0.615, 0.2138], ["P", "4e", 0.3456, 0.0981, 0.5638], ["O", "4e", 0.0823, 0.1506, 0.2284], ["O", "4e", 0.0988, 0.7308, 0.6743], ["O", "4e", 0.1372, 0.0048, 0.4312], ["O", "4e", 0.2206, 0.0124, 0.8118], ["O", "4e", 0.2773, 0.2046, 0.6349], ["O", "4e", 0.369, 0.6214, 0.585], ["O", "4e", 0.4289, 0.2202, 0.5106], ["O", "4e", 0.4953, 0.0406, 0.3385]], "relaxed_in": "r²SCAN+U (U = 2.7 eV on Mo)", "starting_structure": "a calculated one from the Materials Project", "slab": {"atoms": 138, "thickness_A": 18.5, "surface_cell": {"a": 7.76, "b": 12.31, "gamma": 90.0}}}, "ground_state": {"method": "r²SCAN+U", "program": "dft", "energy_above_hull_meV_per_atom": 0, "magnetic_order": "antiferromagnetic"}, "notes_on_the_results": {"notes": ["Those differ slightly, which adds to the error of any difference between the runs, and can by itself fail a check.", "Relaxing moves O atoms by up to 1.4 Å, so the values are of a face that has rearranged, and may no longer end as it was cut.", "In HSE06 the crystal and the slab may have their open shells in different states, so its band edges are less sure.", "The surface stress isn't converged with thickness: a thinner slab gives -1.0 N/m.", "In the slab's middle, the orbitals that have a U started from the crystal's own filling. Near its faces they went on from a thinner slab's, which had started from that too. The free atoms were slightly shaken. Some or all of the outer Mo ions ended in another filling than the crystal's. The outer ions' other fillings weren't searched, and one may lie lower."]}, "run_times": {"this_property": ["The learned potential PET-OMat, first guess at the structure, which DFT may not use (46 atoms): 13 s on 4 vCPUs (AMD EPYC).", "The learned potential PET-OMat, screening and relaxations of candidate slabs, 6 runs: from 8 s (at most 96 atoms) to 21 min (at most 200 atoms, 8 faces) on 16 vCPUs (AMD EPYC), summing to 46 min.", "r²SCAN+U relaxation in a fixed cell, 6 runs (spin-polarised): from 71 s (46 atoms, 24 k-points, 7 steps) to 9.6 min (138 atoms, 9 k-points, cell with vacuum, 9 steps) on 16 vCPUs (AMD EPYC), summing to 26 min.", "r²SCAN+U single point, 11 runs (spin-polarised): from 29 s (46 atoms, 3×3×3 k-mesh) to 7.7 min (46 atoms, 378 k-points) on 16 vCPUs (AMD EPYC), summing to 20 min.", "r²SCAN+U single point (138 atoms, 42 k-points, spin-polarised, cell with vacuum): 26 min on 32 vCPUs (AMD EPYC).", "r²SCAN+U single point with band energies, 3 runs (spin-polarised): from 25 s (46 atoms, 18 k-points, bands at 1 k-point) to 8.7 min (138 atoms, 9 k-points, bands at 20 k-points, cell with vacuum) on 16 vCPUs, summing to 15 min.", "HSE06 single point with band energies (46 atoms, 18 k-points, bands at 3 k-points, spin-polarised): 1.9 min on 32 vCPUs (AMD EPYC).", "HSE06 single point, 2 runs (92 atoms, spin-polarised, cell with vacuum): 19 min (2 k-points) and 69 min (4 k-points) on 32 vCPUs (AMD EPYC).", "r²SCAN+U single point, 2 runs (spin-polarised, cell with vacuum): 28 min (138 atoms, 9 k-points) and 54 min (230 atoms, 4 k-points) on 32 vCPUs.", "r²SCAN+U single point, out of memory (230 atoms, 25 k-points, spin-polarised, cell with vacuum): 43 s on 32 vCPUs (Intel Xeon).", "Together these used 134 vCPU-hours.", "These runs were for 4 cuts of its faces together."]}}